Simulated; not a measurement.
{"formula": "C10H9CuN3O6PV", "space_group": "P-1", "property": "band gap and magnetic moments under pressure", "method": {"name": "r²SCAN+rVV10, from cells of slightly less and more volume with the shape and atoms relaxed, at 0 K", "program": "dft", "known_error": "In our tests of r²SCAN on nine mostly stiff crystals without moments, the gap's dE/d ln V was on average 1.0 eV from the measured one and its dE/dP 7 meV per GPa, though a soft crystal's error per GPa can be many times that, and those tests say nothing of a magnet's slopes."}, "notes": ["Its molecules, chains or layers are only weakly bound to one another, so the modulus, and any slope per GPa, is rough.", "The remaining notes are on the crystal's structure and ground state.", "r²SCAN binds monovalent Cu in oxides too weakly against divalent Cu and the metal, by about 0.1 eV for each Cu atom in our test against measurement. So it makes Cu₂O unstable against CuO and Cu, though the real one is stable.", "Without a U, the gap in r²SCAN+rVV10 of a compound with moments on an open d shell can be several times too narrow.", "r²SCAN+rVV10 can choose the wrong magnetic order, or give one to a crystal that really has none."], "caution": "The crystal's structure or ground state is in some doubt; see the notes after the results.", "structure": {"cell": {"a": 7.258, "b": 9.206, "c": 10.339, "alpha": 110.41, "beta": 107.27, "gamma": 86.62}, "sites": [["Cu", "2i", 0.1984, 0.5156, 0.2564], ["V", "2i", 0.4084, 0.6908, 0.1032], ["C", "2i", -0.0164, 0.7831, 0.8079], ["C", "2i", 0.0323, 0.0722, 0.3459], ["C", "2i", 0.0267, 0.918, 0.7918], ["C", "2i", 0.1299, 0.198, 0.461], ["C", "2i", 0.1709, 0.3315, 0.4362], ["C", "2i", 0.3247, 0.798, 0.4815], ["C", "2i", 0.3214, 0.6007, 0.5717], ["C", "2i", 0.4198, 0.9008, 0.6155], ["C", "2i", 0.4196, 0.6997, 0.7119], ["C", "2i", 0.4706, 0.8494, 0.7331], ["P", "2i", 0.1864, 0.3768, 0.9188], ["O", "2i", 0.0222, 0.3266, 0.7823], ["O", "2i", 0.1397, 0.3875, 0.0546], ["O", "2i", 0.3546, 0.2593, 0.9023], ["O", "2i", 0.2813, 0.5368, 0.9368], ["O", "2i", 0.2862, 0.8431, 0.1269], ["O", "2i", 0.4254, 0.62, 0.2335], ["N", "2i", 0.1162, 0.3404, 0.3034], ["N", "2i", 0.2796, 0.6491, 0.4587], ["N", "2i", 0.2719, 0.4527, 0.5548], ["H", "2i", 0.0006, 0.9666, 0.3609], ["H", "2i", 0.026, 0.7699, 0.9123], ["H", "2i", 0.1053, 0.0135, 0.8852], ["H", "2i", 0.2821, 0.8301, 0.3859], ["H", "2i", 0.1724, 0.1991, 0.5711], ["H", "2i", 0.3323, 0.4249, 0.645], ["H", "2i", 0.4558, 1.0183, 0.6281], ["H", "2i", 0.4514, 0.0728, 0.1605], ["H", "2i", 0.4528, 0.6552, 0.7999]], "relaxed_in": "r²SCAN+rVV10", "starting_structure": "a measured one from the Crystallography Open Database"}, "values": {"gap_slope_with_pressure_meV_per_GPa": -63.8, "gap_slope_with_log_volume_eV": 1.07, "least_direct_gap_slope_with_log_volume_eV": 1.08, "log_moment_slope_with_log_volume": null, "hydrostatic_bulk_modulus_GPa": 16.8}, "ground_state": {"method": "r²SCAN+rVV10", "program": "dft", "energy_above_hull_meV_per_atom": 196, "band_gap_eV": 1.3, "magnetic_order": "ferromagnetic", "kind_of_order_is_decided_in_this_method": false}, "notes_on_the_results": {"notes": ["With 2% less and more volume (steps of 0.02 in ln V), and the shape and atoms relaxed, in the same magnetic order, the pressure changes by +0.37 and −0.30 GPa, which is a bulk modulus of 16.8 GPa. Each 1% of volume changes a by 0.26%, b by 0.44% and c by 0.25%, and the angles too.", "The r²SCAN+rVV10 gap changes by −22 meV when squeezed and by +21 meV when stretched, so dE/d ln V is 1.07 eV and dE/dP is −63.8 meV per GPa.", "The least direct gap changes by −22 meV when squeezed and by +21 meV when stretched, so its dE/d ln V is 1.08 eV and its dE/dP is −64.4 meV per GPa.", "The moments are too weak for a slope, at 0.038 μB per atom. From the squeezed cell to the stretched one, the integral of the spin density's size is 0.038, 0.038 and 0.038 μB per atom.", "The remaining notes are on the crystal's structure and ground state.", "The crystal's relaxation moved far from the starting structure.", "Its volume ends 8% smaller and its cell's b ends 7% shorter than in the measured structure from which it began. The calculation leaves out thermal and zero-point expansion.", "The magnetic order is undecided, since the lowest states are too close to rank with confidence.", "The gap depends on the order: in r²SCAN+rVV10 and on the same k-points, another state, with opposed spins and no net moment, has a gap that is 0.06 eV wider."]}, "run_times": {"this_property": ["r²SCAN+rVV10 relaxation in a fixed cell, 11 runs (62 atoms, 80 k-points, spin-polarised): from 89 s (1 step) to 5.5 min (9 steps) on 16 vCPUs (AMD EPYC), summing to 43 min.", "r²SCAN+rVV10 single point with band energies, 3 runs (62 atoms, 80 k-points, bands at 67 k-points, spin-polarised): 97 s to 1.8 min each on 16 vCPUs (AMD EPYC), summing to 5.0 min.", "Together these used 13 vCPU-hours."]}}